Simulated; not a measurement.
{"step": "NiCl* → Ni* + Cl*", "face": "NiSi(111)", "about": "Part of a network of reactions for the thermal atomic layer deposition of NiSi on itself. The slab was cut from the crystal at rev-vdW-DF2's lattice (a = 5.156, b = 3.364, c = 5.600 Å), and is 8.2 Å thick, with its lowest 57% of atoms held and Ni and Si outermost. In rev-vdW-DF2 it had the lowest surface energy, by only 1 to 3%, of 39 endings of 9 low-index faces that aren't polar, each in its smallest cell, at chemical potentials midway between those of the film's equilibria with its two neighbouring solids. In rev-vdW-DF2's tests of this slab with Cl, CO and an adatom, a finer k-mesh than the energies' moved an energy of adsorption by up to 0.01 eV (0.8%), a wider cell (where the site was the same) by 0.009 eV (0.7%), and more held layers by 0.03 eV (2.3%), where the percentages are of those energies' mean size.", "method": "Plane-wave PAW DFT in our DFT code. rev-vdW-DF2 made the structures and vibrations, from starts that learned potentials proposed, and r²SCAN+rVV10, optB88-vdW and RPBE are single points on those structures. optB88-vdW is close kin to rev-vdW-DF2, so their agreement shows little, and RPBE has no dispersion, so it binds large fragments too weakly. A star marks what is adsorbed. Each fragment is alone in its cell on a clean face, where a film that grows is crowded and rough. Energies are electronic, with no zero-point energy unless they say so. The slab is Ni42Si48, with its lowest 51 atoms held, in a cell of 1.16 nm² by 25 Å, with a dipole correction. Its k-mesh is 2×2 shifted for structures and 3×3 shifted for energies, which are extrapolated from a Gaussian smearing of 0.2 eV. Each energy had a search for lower electronic states. rev-vdW-DF2's also tested for a magnet, and the other methods have spin only where it found one. Wavenumbers are with the slab held still, so by the reduced mass the stretch of a bond to one of its atoms is too low, by up to about half where that atom is much the lighter. Reactants and products are each at their lowest found, and apart, from runs that aren't among those timed here. Atoms count as bonded within 1.22 times the sum of their covalent radii plus 0.1 Å, and hollows of different stacking aren't told apart.", "search": "The learned potential PET-MAD began 18 scans and 40 guesses with the bonds half made, and refined the lowest, which it also tried at 24 other places. Another learned potential climbed from 32 copies of the lowest tops. DFT tried 3 of the lowest paths, and a lower one may exist. Moves between sites and conformers are taken to be faster than the step. One calculator jumped between all these structures, which is the likely cause of any warning on its trajectory's energy.", "known_errors": ["Against 15 barriers of small molecules on Ru, Rh, Ir and NiAl, derived from measurements (three are those of functionals that match molecular beams, one of them RPBE), the mean absolute error was 0.41 eV (46% of the mean size) in rev-vdW-DF2, 0.50 (55%) in r²SCAN+rVV10, 0.35 (39%) in optB88-vdW and 0.16 (18%) in RPBE. On average rev-vdW-DF2 put the 7 from the gas 0.56 eV (77%) too low, the 5 splittings on the surface 0.29 eV (31%) too low and the 3 recombinations 0.28 eV (22%) too high. In rev-vdW-DF2, 29 differences between them of over 0.2 eV (0.87 on average) were 58% off, and 86% had the right sign. So rev-vdW-DF2 missed our pass mark (0.2 eV and 25%, with differences under 50% off and 85% right in sign). RPBE met it. Trends between faces are barely tested. No measured case had a halogen, a precursor or a large ligand, or was on Mo or a silicide.", "In all 26 whole reactions that were checked against tabulated enthalpies (of metal halides, carbonyls and RuO₄), all four methods put the way from the gaseous precursor to the film too far uphill, by a mean 1.6 to 1.9 eV a molecule (47% to 57% of the mean size). Their spread doesn't show this error, and how it's shared among the steps is unknown.", "A random 162 steps were searched again on PET-MAD alone, about three times as hard and from another seed. In rev-vdW-DF2 its top was over 0.1 eV lower (about 14% of a typical barrier) in 24, and that much higher in 11. Only 10 of the lower ones were converged saddles that lead to the products, and those were at most 0.5 eV lower.", "As a test of the program alone, VASP made r²SCAN+rVV10 single points on the same structures for 1099 steps of smaller fragments without spin. Its barriers differed from our DFT code's by a mean 0.004 eV (0.6% of their mean size), and by at most 0.03."], "outcome": "The top is a saddle that was converged on DFT's forces, with a negative curvature along its mode. DFT relaxations from its two sides gave the structures before and after it. Those could stop at 0.05 eV/Å, so either may be a shelf and no true minimum.", "top_above_the_reactants_eV": {"rev-vdW-DF2": 0.71, "r²SCAN+rVV10": 0.83, "optB88-vdW": 0.61, "RPBE": 0.57, "range": "0.26 eV, 38% of their mean size (0.22 eV without RPBE)"}, "reaction_energy_eV": {"rev-vdW-DF2": -0.16, "r²SCAN+rVV10": -0.16, "optB88-vdW": -0.19, "RPBE": -0.22, "range": "0.06 eV, 33% of their mean size (0.03 eV without RPBE)", "signs": "agree"}, "rates": {"about": "By transition-state theory, at kT/h over the highest in free energy of the top and the two sides, with no tunnelling, diffusion or count of equivalent paths. Where two fragments meet, a constant is per site, and is to be multiplied by both coverages. The adsorbate's atoms vibrate harmonically on a rigid slab, with imaginary modes and those under 50 cm⁻¹ raised to that, which understates the entropy of what is loosely bound.", "°C": [200, 300, 400], "forward": {"rev-vdW-DF2_zero_point_change_to_the_top_eV": 0.0, "rev-vdW-DF2_prefactor_over_the_top_at_300_°C_per_s": "3.3e+12", "log10_rate_constant_per_s": {"rev-vdW-DF2": [5.0, 6.3, 7.2], "r²SCAN+rVV10": [3.7, 5.3, 6.3], "optB88-vdW": [6.0, 7.2, 8.0], "RPBE": [6.5, 7.5, 8.3], "range": [2.8, 2.2, 2.0], "range_without_RPBE": [2.3, 1.9, 1.7]}}, "backward": {"rev-vdW-DF2_zero_point_change_to_the_top_eV": -0.01, "rev-vdW-DF2_prefactor_over_the_top_at_300_°C_per_s": "3.1e+12", "log10_rate_constant_per_s": {"rev-vdW-DF2": [3.3, 4.9, 6.0], "r²SCAN+rVV10": [2.0, 3.8, 5.1], "optB88-vdW": [4.0, 5.5, 6.5], "RPBE": [4.1, 5.6, 6.6], "range": [2.1, 1.8, 1.5], "range_without_RPBE": [2.0, 1.7, 1.4]}}}, "in_rev-vdW-DF2": {"apart": {"NiCl*": "Ni to 2 Ni and 3 Si; Cl to 1 Si", "Ni*": "Ni to 3 Ni and 3 Si", "Cl*": "Cl to 1 Si"}, "along_the_path": {"before": {"eV_against_the_top_on_the_structures_mesh": -0.44, "parting_Ni1–Cl2_Å": 2.22, "bonded": "Ni to 2 Ni and 3 Si; Cl to 1 Si"}, "top": {"eV_against_the_top_on_the_structures_mesh": 0.0, "parting_Ni1–Cl2_Å": 3.47, "bonded": "Ni to 3 Ni and 3 Si; Cl to 1 Si"}, "after": {"eV_against_the_top_on_the_structures_mesh": -0.01, "parting_Ni1–Cl2_Å": 3.68, "bonded": "Ni to 3 Ni and 3 Si; Cl to 1 Si"}}, "at_the_top": {"bonds_to_the_slab_Å": {"Ni1–Si(s)": [2.24, 2.27, 2.27], "Ni1–Ni(s)": [2.43, 2.52, 2.55], "Cl2–Si(s)": [2.12]}, "bader_charge_e": -1.0, "bader_charges_e": {"Ni1": -0.28, "Cl2": -0.72}, "work_function_eV": {"clean": 4.92, "with_it": 5.26}, "d_band_centre_of_the_bonded_atoms_when_clean_eV": -2.14, "largest_move_of_a_slab_atom_Å": 0.92, "wavenumbers_cm-1": "52 74 96 220 249 308", "structure_Å": "Ni1 0.00 0.00 0.17; Cl2 -1.35 -2.07 2.61; Ni(s) 0.91 -1.48 -1.69; Ni(s) 1.36 1.19 -1.46; Si(s) -0.69 2.03 -0.56; Si(s) -1.25 -1.83 0.50; Ni(s) -2.46 0.34 -0.25; Si(s) 2.20 -0.54 0.06"}}, "doubts": ["Some of these results are doubtful; see the notes after them."], "notes_on_the_results": {"doubts": ["On a rigid slab the saddle has no imaginary mode, so its lowest one is left out of the rates.", "The top moves an atom of the slab by 0.92 Å, so it doesn't simply lie on the face as that was cut."]}, "run_times": ["a search for a fragment's poses with the learned potential PET-MAD (92 atoms): 144 s on 16 vCPUs (AMD EPYC).", "a search for a step's saddles with the learned potential PET-MAD (92 atoms): 1,036 s on 16 vCPUs (AMD EPYC).", "rev-vdW-DF2 search for a saddle and its ends in our DFT code, with the learned potential PET-MAD choosing the steps, 2 runs (92 atoms): 198 to 854 s each on 16 vCPUs (AMD EPYC).", "rev-vdW-DF2 relaxation of a slab in our DFT code (90 atoms): 40 s on 16 vCPUs (AMD EPYC).", "rev-vdW-DF2 single point on a slab in our DFT code, with a search for lower electronic states, 3 runs (90 to 92 atoms): 27 to 308 s each on 16 vCPUs (AMD EPYC).", "r²SCAN+rVV10 single point on a slab in our DFT code, with a search for lower electronic states, 2 runs (90 to 92 atoms): 126 to 181 s each on 16 vCPUs (AMD EPYC).", "optB88-vdW single point on a slab in our DFT code, with a search for lower electronic states, 2 runs (90 to 92 atoms): 44 to 77 s each on 16 vCPUs (AMD EPYC).", "RPBE single point on a slab in our DFT code, with a search for lower electronic states, 2 runs (90 to 92 atoms): 29 to 52 s each on 16 vCPUs (AMD EPYC).", "searches for saddles and their ends with a learned potential, and not DFT (92 atoms): 9 s on one shared H100.", "rev-vdW-DF2 force constants of an adsorbate by finite differences in our DFT code (92 atoms): 213 s on 16 vCPUs (AMD EPYC)."]}